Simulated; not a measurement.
{"series": "The ions of Mo(CO)2L (L neutral), in the gas", "what_changes": "the ligand L", "about": "These values are gathered from the members' own records, and the series may have further members that aren't given here. A pair of members is compared in the methods that have both. The methods disagree on it if two put it in opposite orders, each by more than any stated margin, and it's otherwise too close to tell if one is within that margin. Signs are counted likewise. A percentage is null where the mean size is within the margin. Agreement between methods doesn't show that they're right.", "quantities": [{"quantity": "the vertical ionisation energy, in eV", "methods_and_checks": ["Single points in PySCF, in a triple-zeta basis with diffuse functions (quadruple zeta for CCSD(T)), on ωB97X-D3(BJ) structures, with a shared spin–orbit shift and, unless the value is vertical, zero-point energy. A member may never have been made. The check that follows covers only the members that are marked as within it. On 24 measured vertical ionisation energies of transition metals' compounds (d⁰ and d¹⁰ halides and oxides, metallocenes and two carbonyls), ωB97M-V is off by a mean of 0.22 eV (2.3%), which passes the limit of 5% that was set beforehand, as do its trends."], "members": [{"member": "Mo(C6H6)(CO)2 (L = C6H6, benzene)", "ωB97M-V": 6.92, "PBE0-D3(BJ)": 7.06, "r²SCAN-D4": 7.14, "B2GP-PLYP-D3(BJ)": 7.26}, {"member": "Mo(PhEt)(CO)2 (L = PhEt, ethylbenzene)", "ωB97M-V": 6.78, "PBE0-D3(BJ)": 6.91, "r²SCAN-D4": 6.98, "B2GP-PLYP-D3(BJ)": 7.12}, {"member": "Mo(cod)(CO)2 (L = cod, 1,5-cyclooctadiene)", "ωB97M-V": 6.48, "PBE0-D3(BJ)": 6.56, "r²SCAN-D4": 6.59, "B2GP-PLYP-D3(BJ)": 6.75}, {"member": "Mo(C4H6)(CO)2 (L = C4H6, butadiene)", "ωB97M-V": 7.24, "PBE0-D3(BJ)": 7.33, "r²SCAN-D4": 7.36, "B2GP-PLYP-D3(BJ)": 7.48, "CCSD(T)": 7.4}, {"member": "Mo(C2H4)(CO)2 (L = C2H4, ethylene)", "ωB97M-V": 7.34, "PBE0-D3(BJ)": 7.44, "r²SCAN-D4": 7.46, "B2GP-PLYP-D3(BJ)": 7.61, "CCSD(T)": 7.51}, {"member": "Mo(CO)3 (L = CO, carbonyl)", "note": "It's within the check.", "ωB97M-V": 8.07, "PBE0-D3(BJ)": 8.3, "r²SCAN-D4": 8.34, "B2GP-PLYP-D3(BJ)": 8.45, "CCSD(T)": 8.31}, {"member": "Mo(CO)2(NO) (L = NO, nitrosyl)", "note": "The double hybrid lies 0.67 eV outside the other functionals' range for this value. Either side may be wrong, as where one determinant describes a species badly. In the reference determinant of CCSD(T), Mo(CO)2(NO) is a mixture of spins (⟨S²⟩ is 0.92, against 0.75 for a pure doublet), which makes CCSD(T) and B2GP-PLYP-D3(BJ) less sure.", "ωB97M-V": 7.04, "PBE0-D3(BJ)": 7.21, "r²SCAN-D4": 7.21, "B2GP-PLYP-D3(BJ)": 6.37, "CCSD(T)": 6.96}, {"member": "Mo(CO)2(N2) (L = N2, dinitrogen)", "note": "It's within the check.", "ωB97M-V": 7.54, "PBE0-D3(BJ)": 7.81, "r²SCAN-D4": 7.9, "B2GP-PLYP-D3(BJ)": 7.96, "CCSD(T)": 7.79}, {"member": "Mo(CO)2(CNMe) (L = CNMe, methyl isocyanide)", "note": "It's within the check.", "ωB97M-V": 6.88, "PBE0-D3(BJ)": 7.07, "r²SCAN-D4": 7.1, "B2GP-PLYP-D3(BJ)": 7.24, "CCSD(T)": 7.11}, {"member": "Mo(CO)2(PF3) (L = PF3, trifluorophosphine)", "ωB97M-V": 8.22, "PBE0-D3(BJ)": 8.41, "r²SCAN-D4": 8.42, "B2GP-PLYP-D3(BJ)": 8.6}, {"member": "Mo(CO)2(PH3) (L = PH3, phosphine)", "ωB97M-V": 7.21, "PBE0-D3(BJ)": 7.36, "r²SCAN-D4": 7.38, "B2GP-PLYP-D3(BJ)": 7.56, "CCSD(T)": 7.47}, {"member": "Mo(CO)2(PMe3) (L = PMe3, trimethylphosphine)", "ωB97M-V": 6.74, "PBE0-D3(BJ)": 6.84, "r²SCAN-D4": 6.85, "B2GP-PLYP-D3(BJ)": 7.08}, {"member": "Mo(CO)2(NH3) (L = NH3, ammine)", "note": "The triplet of Mo(CO)2(NH3) lies too close to its singlet to be sure of its spin.", "ωB97M-V": 6.51, "PBE0-D3(BJ)": 6.63, "r²SCAN-D4": 6.62, "B2GP-PLYP-D3(BJ)": 6.86, "CCSD(T)": 6.78}], "agreement": {"margin": 0.05, "all methods": {"on_each_member's_sign": {"agree": 13, "disagree": 0}, "on_each_pair's_order": {"agree": 67, "disagree": 6, "too_close_to_tell": 5}}, "PBE0-D3(BJ) against ωB97M-V": {"on_each_member's_sign": {"agree": 13, "disagree": 0}, "on_each_pair's_order": {"agree": 74, "disagree": 0, "too_close_to_tell": 4}, "mean_difference": 0.151, "mean_absolute_difference_as_percent_of_the_mean_size": 2.1, "mean_absolute_difference_in_changes_between_members_as_percent_of_their_mean_size": 10.7}, "r²SCAN-D4 against ωB97M-V": {"on_each_member's_sign": {"agree": 13, "disagree": 0}, "on_each_pair's_order": {"agree": 74, "disagree": 0, "too_close_to_tell": 4}, "mean_difference": 0.183, "mean_absolute_difference_as_percent_of_the_mean_size": 2.6, "mean_absolute_difference_in_changes_between_members_as_percent_of_their_mean_size": 13.4}, "B2GP-PLYP-D3(BJ) against ωB97M-V": {"on_each_member's_sign": {"agree": 13, "disagree": 0}, "on_each_pair's_order": {"agree": 67, "disagree": 6, "too_close_to_tell": 5}, "mean_difference": 0.259, "mean_absolute_difference_as_percent_of_the_mean_size": 5.1, "mean_absolute_difference_in_changes_between_members_as_percent_of_their_mean_size": 33.1}, "CCSD(T) against ωB97M-V": {"on_each_member's_sign": {"agree": 8, "disagree": 0}, "on_each_pair's_order": {"agree": 25, "disagree": 1, "too_close_to_tell": 2}, "mean_difference": 0.188, "mean_absolute_difference_as_percent_of_the_mean_size": 2.9, "mean_absolute_difference_in_changes_between_members_as_percent_of_their_mean_size": 21.1}}}, {"quantity": "the adiabatic ionisation energy, in eV", "methods_and_checks": ["Single points in PySCF, in a triple-zeta basis with diffuse functions (quadruple zeta for CCSD(T)), on ωB97X-D3(BJ) structures, with a shared spin–orbit shift and, unless the value is vertical, zero-point energy. A member may never have been made. Each ion has the lowest form that any start reached. Other isomers weren't searched for, and may lie lower. The check that follows covers only the members that are marked as within it. On 23 measured adiabatic ionisation energies of transition metals' compounds (small oxides, carbonyls, Cp compounds and three monofluorides), ωB97M-V is off by a mean of 0.22 eV (2.9%), which passes the limit of 5% that was set beforehand, as do its trends."], "members": [{"member": "Mo(C6H6)(CO)2 (L = C6H6, benzene)", "ωB97M-V": 6.62, "PBE0-D3(BJ)": 6.86, "r²SCAN-D4": 6.97, "B2GP-PLYP-D3(BJ)": 7.06}, {"member": "Mo(PhEt)(CO)2 (L = PhEt, ethylbenzene)", "ωB97M-V": 6.48, "PBE0-D3(BJ)": 6.7, "r²SCAN-D4": 6.78, "B2GP-PLYP-D3(BJ)": 6.93}, {"member": "Mo(cod)(CO)2 (L = cod, 1,5-cyclooctadiene)", "ωB97M-V": 6.2, "PBE0-D3(BJ)": 6.36, "r²SCAN-D4": 6.43, "B2GP-PLYP-D3(BJ)": 6.57}, {"member": "Mo(C4H6)(CO)2 (L = C4H6, butadiene)", "note": "The quartet of Mo(C4H6)(CO)2⁺ lies too close to its doublet to be sure of its spin.", "ωB97M-V": 6.92, "PBE0-D3(BJ)": 7.12, "r²SCAN-D4": 7.21, "B2GP-PLYP-D3(BJ)": 7.28, "CCSD(T)": 7.17}, {"member": "Mo(C2H4)(CO)2 (L = C2H4, ethylene)", "note": "The quartet of Mo(C2H4)(CO)2⁺ lies too close to its doublet to be sure of its spin.", "ωB97M-V": 6.99, "PBE0-D3(BJ)": 7.22, "r²SCAN-D4": 7.3, "B2GP-PLYP-D3(BJ)": 7.41, "CCSD(T)": 7.29}, {"member": "Mo(CO)3 (L = CO, carbonyl)", "note": "It's within the check. ωB97M-V is 0.37 eV from CCSD(T) for this value, so the main value is unsure.", "ωB97M-V": 7.71, "PBE0-D3(BJ)": 8.08, "r²SCAN-D4": 8.21, "B2GP-PLYP-D3(BJ)": 8.25, "CCSD(T)": 8.09}, {"member": "Mo(CO)2(NO) (L = NO, nitrosyl)", "note": "In the reference determinant of CCSD(T), Mo(CO)2(NO) is a mixture of spins (⟨S²⟩ is 0.92, against 0.75 for a pure doublet), which makes CCSD(T) and B2GP-PLYP-D3(BJ) less sure.", "ωB97M-V": 6.55, "PBE0-D3(BJ)": 6.79, "r²SCAN-D4": 6.9, "B2GP-PLYP-D3(BJ)": 6.04, "CCSD(T)": 6.62}, {"member": "Mo(CO)2(N2) (L = N2, dinitrogen)", "note": "The methods disagree on the spin of Mo(CO)2(N2)⁺: the doublet is lower in r²SCAN-D4, by up to 0.04 eV. The relaxed Mo(CO)2(N2)⁺ is taken as the quartet in every method. ωB97M-V is 0.39 eV from CCSD(T) for this value, so the main value is unsure. Its own record has more doubts.", "ωB97M-V": 7.08, "PBE0-D3(BJ)": 7.58, "r²SCAN-D4": 7.87, "B2GP-PLYP-D3(BJ)": 7.78, "CCSD(T)": 7.48}, {"member": "Mo(CO)2(CNMe) (L = CNMe, methyl isocyanide)", "note": "ωB97M-V is 0.37 eV from CCSD(T) for this value, so the main value is unsure. The quartet of Mo(CO)2(CNMe)⁺ lies too close to its doublet to be sure of its spin.", "ωB97M-V": 6.58, "PBE0-D3(BJ)": 6.92, "r²SCAN-D4": 7.04, "B2GP-PLYP-D3(BJ)": 7.1, "CCSD(T)": 6.94}, {"member": "Mo(CO)2(PF3) (L = PF3, trifluorophosphine)", "ωB97M-V": 7.79, "PBE0-D3(BJ)": 8.06, "r²SCAN-D4": 8.13, "B2GP-PLYP-D3(BJ)": 8.27}, {"member": "Mo(CO)2(PH3) (L = PH3, phosphine)", "note": "The quartet of Mo(CO)2(PH3)⁺ lies too close to its doublet to be sure of its spin.", "ωB97M-V": 6.84, "PBE0-D3(BJ)": 7.1, "r²SCAN-D4": 7.19, "B2GP-PLYP-D3(BJ)": 7.3, "CCSD(T)": 7.19}, {"member": "Mo(CO)2(PMe3) (L = PMe3, trimethylphosphine)", "ωB97M-V": 6.34, "PBE0-D3(BJ)": 6.52, "r²SCAN-D4": 6.6, "B2GP-PLYP-D3(BJ)": 6.79}, {"member": "Mo(CO)2(NH3) (L = NH3, ammine)", "note": "The methods disagree on the spin of Mo(CO)2(NH3)⁺: the doublet is lower in B2GP-PLYP-D3(BJ), by up to 0.02 eV. The relaxed Mo(CO)2(NH3)⁺ is taken as the quartet in every method. ωB97M-V is 0.40 eV from CCSD(T) for this value, so the main value is unsure. Its own record has more doubts.", "ωB97M-V": 6.05, "PBE0-D3(BJ)": 6.3, "r²SCAN-D4": 6.47, "B2GP-PLYP-D3(BJ)": 6.65, "CCSD(T)": 6.45}], "agreement": {"margin": 0.05, "all methods": {"on_each_member's_sign": {"agree": 13, "disagree": 0}, "on_each_pair's_order": {"agree": 69, "disagree": 6, "too_close_to_tell": 3}}, "PBE0-D3(BJ) against ωB97M-V": {"on_each_member's_sign": {"agree": 13, "disagree": 0}, "on_each_pair's_order": {"agree": 74, "disagree": 0, "too_close_to_tell": 4}, "mean_difference": 0.266, "mean_absolute_difference_as_percent_of_the_mean_size": 3.9, "mean_absolute_difference_in_changes_between_members_as_percent_of_their_mean_size": 16.1}, "r²SCAN-D4 against ωB97M-V": {"on_each_member's_sign": {"agree": 13, "disagree": 0}, "on_each_pair's_order": {"agree": 73, "disagree": 1, "too_close_to_tell": 4}, "mean_difference": 0.381, "mean_absolute_difference_as_percent_of_the_mean_size": 5.6, "mean_absolute_difference_in_changes_between_members_as_percent_of_their_mean_size": 24.2}, "B2GP-PLYP-D3(BJ) against ωB97M-V": {"on_each_member's_sign": {"agree": 13, "disagree": 0}, "on_each_pair's_order": {"agree": 69, "disagree": 5, "too_close_to_tell": 4}, "mean_difference": 0.406, "mean_absolute_difference_as_percent_of_the_mean_size": 7.1, "mean_absolute_difference_in_changes_between_members_as_percent_of_their_mean_size": 40.6}, "CCSD(T) against ωB97M-V": {"on_each_member's_sign": {"agree": 8, "disagree": 0}, "on_each_pair's_order": {"agree": 26, "disagree": 0, "too_close_to_tell": 2}, "mean_difference": 0.314, "mean_absolute_difference_as_percent_of_the_mean_size": 4.6, "mean_absolute_difference_in_changes_between_members_as_percent_of_their_mean_size": 21.2}}}, {"quantity": "the adiabatic electron affinity, in eV"}, {"quantity": "the peak of the total cross section for ionisation by electrons, in Å²", "methods_and_checks": ["The binary-encounter-Bethe (BEB) model, on PySCF's Hartree–Fock orbitals with its threshold moved to DFT's ionisation energy, or on G₀W₀'s levels from ωB97X-D3(BJ). Both have core potentials beyond Ne. On 1 measured peak cross section of a transition metal's compound, BEB on Hartree–Fock's levels is off by 0.30 Å² (2.0%), but that is too few to judge."], "members": [{"member": "Mo(C6H6)(CO)2 (L = C6H6, benzene)", "BEB on Hartree–Fock's levels": 24.1, "BEB on G₀W₀'s levels": 27.7}, {"member": "Mo(PhEt)(CO)2 (L = PhEt, ethylbenzene)", "BEB on Hartree–Fock's levels": 29.1, "BEB on G₀W₀'s levels": 33.5}, {"member": "Mo(cod)(CO)2 (L = cod, 1,5-cyclooctadiene)", "BEB on Hartree–Fock's levels": 30.4, "BEB on G₀W₀'s levels": 35.4}, {"member": "Mo(C4H6)(CO)2 (L = C4H6, butadiene)", "BEB on Hartree–Fock's levels": 20.6, "BEB on G₀W₀'s levels": 23.7}, {"member": "Mo(C2H4)(CO)2 (L = C2H4, ethylene)", "BEB on Hartree–Fock's levels": 17.0, "BEB on G₀W₀'s levels": 19.5}, {"member": "Mo(CO)3 (L = CO, carbonyl)", "BEB on Hartree–Fock's levels": 14.1, "BEB on G₀W₀'s levels": 16.1}, {"member": "Mo(CO)2(NO) (L = NO, nitrosyl)", "note": "In the reference determinant of CCSD(T), Mo(CO)2(NO) is a mixture of spins (⟨S²⟩ is 0.92, against 0.75 for a pure doublet), which makes CCSD(T) and B2GP-PLYP-D3(BJ) less sure.", "BEB on Hartree–Fock's levels": 13.1, "BEB on G₀W₀'s levels": 16.0}, {"member": "Mo(CO)2(N2) (L = N2, dinitrogen)", "BEB on Hartree–Fock's levels": 14.5, "BEB on G₀W₀'s levels": 16.6}, {"member": "Mo(CO)2(CNMe) (L = CNMe, methyl isocyanide)", "BEB on Hartree–Fock's levels": 18.6, "BEB on G₀W₀'s levels": 21.4}, {"member": "Mo(CO)2(PF3) (L = PF3, trifluorophosphine)", "BEB on Hartree–Fock's levels": 15.9, "BEB on G₀W₀'s levels": 18.7}, {"member": "Mo(CO)2(PH3) (L = PH3, phosphine)", "BEB on Hartree–Fock's levels": 17.1, "BEB on G₀W₀'s levels": 19.1}, {"member": "Mo(CO)2(PMe3) (L = PMe3, trimethylphosphine)", "BEB on Hartree–Fock's levels": 24.9, "BEB on G₀W₀'s levels": 28.4}, {"member": "Mo(CO)2(NH3) (L = NH3, ammine)", "note": "The triplet of Mo(CO)2(NH3) lies too close to its singlet to be sure of its spin.", "BEB on Hartree–Fock's levels": 16.7, "BEB on G₀W₀'s levels": 18.7}], "agreement": {"BEB on G₀W₀'s levels against BEB on Hartree–Fock's levels": {"on_each_member's_sign": {"agree": 13, "disagree": 0}, "on_each_pair's_order": {"agree": 76, "disagree": 1, "too_close_to_tell": 1}, "mean_difference": 2.98, "mean_absolute_difference_as_percent_of_the_mean_size": 15.1, "mean_absolute_difference_in_changes_between_members_as_percent_of_their_mean_size": 16.5}}}, {"quantity": "the mean static electronic polarisability, in Å³", "methods_and_checks": ["ωB97M-V without its VV10 term, in PySCF, with all electrons in x2c-TZVPPall and diffuse functions. The polarisability is the electronic part alone, from the dipole in small static fields. The check that follows covers only the members that are marked as within it. On 16 measured polarisabilities (of hydrides, halides, three metallocenes and OsO4), ωB97M-V is off by a mean of 0.31 Å³ (3.6%), which passes the limit of 6% that was set beforehand, as do its trends."], "members": [{"member": "Mo(C6H6)(CO)2 (L = C6H6, benzene)", "ωB97M-V": 20.5}, {"member": "Mo(PhEt)(CO)2 (L = PhEt, ethylbenzene)", "ωB97M-V": 24.3}, {"member": "Mo(cod)(CO)2 (L = cod, 1,5-cyclooctadiene)", "ωB97M-V": 24.6}, {"member": "Mo(C4H6)(CO)2 (L = C4H6, butadiene)", "ωB97M-V": 18.1}, {"member": "Mo(C2H4)(CO)2 (L = C2H4, ethylene)", "ωB97M-V": 14.8}, {"member": "Mo(CO)3 (L = CO, carbonyl)", "ωB97M-V": 12.7}, {"member": "Mo(CO)2(NO) (L = NO, nitrosyl)", "note": "In the reference determinant of CCSD(T), Mo(CO)2(NO) is a mixture of spins (⟨S²⟩ is 0.92, against 0.75 for a pure doublet), which makes CCSD(T) and B2GP-PLYP-D3(BJ) less sure.", "ωB97M-V": 14.2}, {"member": "Mo(CO)2(N2) (L = N2, dinitrogen)", "ωB97M-V": 13.5}, {"member": "Mo(CO)2(CNMe) (L = CNMe, methyl isocyanide)", "ωB97M-V": 16.7}, {"member": "Mo(CO)2(PF3) (L = PF3, trifluorophosphine)", "ωB97M-V": 13.9}, {"member": "Mo(CO)2(PH3) (L = PH3, phosphine)", "ωB97M-V": 15.0}, {"member": "Mo(CO)2(PMe3) (L = PMe3, trimethylphosphine)", "ωB97M-V": 20.4}, {"member": "Mo(CO)2(NH3) (L = NH3, ammine)", "note": "The triplet of Mo(CO)2(NH3) lies too close to its singlet to be sure of its spin.", "ωB97M-V": 12.9}]}]}